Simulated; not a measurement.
{"formula": "Ca2Cu3Si2", "space_group": "C2/m", "property": "orbital make-up of the electronic states", "method": {"name": "r²SCAN, with Löwdin's projections of the states", "program": "our DFT code", "known_error": "In our tests on 61 crystals, our DFT code and VASP agreed within 0.05 eV on a centre and 1 point on a share nine times in ten, but another choice of orbitals often changes a share by 10 to 60% of itself, and typically moves a centre by 0.1 eV, or by 0.3 for an early metal's d and 0.7 for a metal's p."}, "notes": ["Our DFT code projects the states on free atoms' orbitals, made orthogonal by Löwdin's method, and our own script averages over energy, so counts and shares are approximate.", "A shell's centre is the mean energy of the middle 80% of its filled states, over all its element's atoms, and its marks are the means around their 10% and 90% points. Its count includes its share of the bonds, so a formally empty shell has one too.", "Energies are from the Fermi level, and states are counted down to −12 eV, or −17 for Si 3p. A shell may have gaps between its marks, so its centre is a mean and needn't be a level. Weight in a distant band can pull a mark far out, and the centre too.", "Densities of states are of both spins, and are converged to about 5%, except beside narrow peaks and in dips. Those at the Fermi level are averaged over about 0.1 eV, so beside a steep edge they take in its tail.", "The rest of the states lies in shells that aren't named, such as most elements' outer s, or in no orbital, as between the atoms. Most metals' empty p shells aren't projected on, so their neighbours' counts and shares take in part of that weight.", "The empty d shell of Ca is projected on for the shares, and not for the counts.", "The d shell of Ca is wide enough to take in part of the neighbours' states, so its weight at the Fermi level can be too high."], "values": {"filled_shells": {"Cu 3d": {"electrons_per_atom": 9.7, "centre_eV": -3.62, "lower_mark_eV": -4.8, "upper_mark_eV": -2.6}, "Si 3p": {"electrons_per_atom": 3.7, "centre_eV": -3.25, "lower_mark_eV": -6.2, "upper_mark_eV": -0.8}}, "states_at_the_fermi_level_per_eV_per_atom": 0.4, "mean_states_per_eV_per_atom_in_ranges_from_the_fermi_level": {"−1.5 to 0 eV": 0.4, "−0.3 to 0 eV": 0.4, "0 to 0.3 eV": 0.38, "0 to 1.5 eV": 0.4}, "shares_at_the_fermi_level_percent": {"Ca 3d": 38, "Si 3p": 25, "Cu 3d": 10, "the rest": 27}, "states_at_the_fermi_level_per_eV_per_atom_of_its_element": {"Ca 3d": 0.53, "Cu 3d": 0.097, "Si 3p": 0.36}}, "structure": {"cell": {"a": 10.691, "b": 3.917, "c": 6.842, "beta": 120.34}, "sites": [["Ca", "4i", 0.3645, 0, 0.2433], ["Cu", "2a", 0, 0, 0], ["Cu", "4i", 0.1515, 0, 0.4219], ["Si", "4i", 0.3632, 0, 0.7966]], "relaxed_in": "r²SCAN", "starting_structure": "a calculated one from the Alexandria database"}, "ground_state": {"method": "r²SCAN", "program": "our DFT code", "energy_above_hull_meV_per_atom": 68, "magnetic_order": "none"}, "notes_on_the_results": {"notes": ["Within 1.5 eV of the Fermi level the density of states, per eV and atom and averaged over about 0.1 eV, is highest (0.57) at −1.25 eV. Within 1.5 eV of the Fermi level it is lowest (0.26) at −0.65 eV."]}, "run_times": {"this_property": ["Our DFT code, r²SCAN single point with density of states, 2 runs (7 atoms, 11×11×11 k-mesh, 19×19×19 k-mesh for the density of states): 56 to 71 s each on 16 vCPUs (AMD EPYC).", "Of these, the runs added for the analysis of the shells (methods run: r²SCAN) used 19 vCPU-minutes.", "Of these, the runs added for the analysis of the Fermi level (methods run: r²SCAN) used 15 vCPU-minutes.", "A calculation may also rest on runs that weren't added for it."]}}